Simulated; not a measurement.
{"formula": "Ca2RuPtN", "space_group": "P4/mmm", "property": "orbital make-up of the electronic states", "method": {"name": "r²SCAN, with Löwdin's projections of the states", "program": "our DFT code", "known_error": "In our tests on 61 crystals, our DFT code and VASP agreed within 0.05 eV on a centre and 1 point on a share nine times in ten, but another choice of orbitals often changes a share by 10 to 60% of itself, and typically moves a centre by 0.1 eV, or by 0.3 for an early metal's d and 0.7 for a metal's p."}, "notes": ["Our DFT code projects the states on free atoms' orbitals, made orthogonal by Löwdin's method, and our own script averages over energy, so counts and shares are approximate.", "A shell's centre is the mean energy of the middle 80% of its filled states, over all its element's atoms, and its marks are the means around their 10% and 90% points. Its count includes its share of the bonds, so a formally empty shell has one too.", "What a shell has below the lowest energy that is counted, as in the 2s bands of N, O and F, is left out, so its count can be short.", "Energies are from the Fermi level, and states are counted down to −12 eV. A shell may have gaps between its marks, so its centre is a mean and needn't be a level. Weight in a distant band can pull a mark far out, and the centre too.", "Densities of states are of both spins, and are converged to about 5%, except beside narrow peaks and in dips. Those at the Fermi level are averaged over about 0.1 eV, so beside a steep edge they take in its tail.", "The rest of the states lies in shells that aren't named, such as most elements' outer s, or in no orbital, as between the atoms. Most metals' empty p shells aren't projected on, so their neighbours' counts and shares take in part of that weight.", "The empty d shell of Ca is projected on for the shares, and not for the counts.", "The d shell of Ca is wide enough to take in part of the neighbours' states, so its weight at the Fermi level can be too high.", "These states are calculated without spin–orbit coupling, which would split Pt 5d."], "structure": {"cell": {"a": 4.877, "c": 3.757}, "sites": [["Ca", "2e", 0, 0.5, 0.5], ["Ru", "1a", 0, 0, 0], ["Pt", "1c", 0.5, 0.5, 0], ["N", "1b", 0, 0, 0.5]], "relaxed_in": "r²SCAN", "starting_structure": "a calculated one from the Alexandria database"}, "values": {"filled_shells": {"Ru 4d": {"electrons_per_atom": 7.1, "centre_eV": -2.16, "lower_mark_eV": -5.5, "upper_mark_eV": -0.7}, "Pt 5d": {"electrons_per_atom": 9.5, "centre_eV": -2.41, "lower_mark_eV": -3.0, "upper_mark_eV": -1.5}, "N 2p": {"electrons_per_atom": 4.2, "centre_eV": -4.57, "lower_mark_eV": -6.5, "upper_mark_eV": -2.1}}, "states_at_the_fermi_level_per_eV_per_atom": 0.39, "mean_states_per_eV_per_atom_in_ranges_from_the_fermi_level": {"−1.5 to 0 eV": 0.77, "−0.3 to 0 eV": 0.42, "0 to 0.3 eV": 0.45, "0 to 1.5 eV": 0.4}, "shares_at_the_fermi_level_percent": {"Ru 4d": 40, "Ca 3d": 18, "Pt 5d": 13, "N 2p": 10, "the rest": 19}, "states_at_the_fermi_level_per_eV_per_atom_of_its_element": {"Ca 3d": 0.18, "Ru 4d": 0.79, "Pt 5d": 0.25, "N 2p": 0.2}}, "ground_state": {"method": "r²SCAN", "program": "our DFT code", "energy_above_hull_meV_per_atom": 134, "magnetic_order": "none"}, "repeats": [{"of": "the analysis of the shells", "report": ["Our own script projected VASP's r²SCAN states of our DFT code's structure on free atoms' orbitals, made orthogonal by Löwdin's method, so counts and shares are approximate.", "Filled states per atom, of the shells that this analysis covers, with their centre, and in brackets their mean energies around the 10% and the 90% mark: Ru 4d, 7.1 electrons at −2.15 eV (−5.48 to −0.68); Pt 5d, 9.5 electrons at −2.41 eV (−2.97 to −1.52); N 2p, 4.3 electrons at −4.58 eV (−6.50 to −2.09).", "Energies are from the Fermi level, and states are counted down to −12 eV. A shell may have gaps between its marks, and a little weight in a distant band can pull either one far out."]}, {"of": "the analysis of the Fermi level", "report": ["Our own script projected VASP's r²SCAN states of our DFT code's structure on free atoms' orbitals, made orthogonal by Löwdin's method, so counts and shares are approximate.", "States at the Fermi level, per eV and per atom of each element: Ca 3d 0.186, Ru 4d 0.835, Pt 5d 0.264 and N 2p 0.214. So the states there are 18% Ca 3d, 40% Ru 4d, 13% Pt 5d, 10% N 2p and 18% in other orbitals. The d shell of Ca is wide enough to take in part of its neighbours' states, so its share can be too high.", "All the states, of both spins, per eV and atom: 0.413 at the Fermi level. Below it they average 0.422 over 0.3 eV and 0.774 over 1.5 eV, and above it 0.450 and 0.396.", "Within 1.5 eV of the Fermi level, and averaged over about 0.1 eV, that density is highest (1.61) at −1.30 eV, and stays above half of that from −1.73 to −0.98 eV, which reaches beyond those 1.5 eV. It is lowest (0.24) at the upper end of that range."]}], "notes_on_the_results": {"notes": ["Within 1.5 eV of the Fermi level the density of states, per eV and atom and averaged over about 0.1 eV, is highest (1.61) at −1.30 eV. It stays above half of that from −1.73 to −0.98 eV, which reaches beyond those 1.5 eV. Within 1.5 eV of the Fermi level it is lowest (0.25) at the upper end of that range."]}, "run_times": {"this_property": ["Our DFT code, r²SCAN single point with density of states, 2 runs (5 atoms, 490 k-points, 3,528-point k-mesh for the density of states): 43 to 45 s each on 4 vCPUs (Intel Xeon).", "Of these, the runs added for the analysis of the shells (methods run: r²SCAN) used 2.9 vCPU-minutes.", "Of these, the runs added for the analysis of the Fermi level (methods run: r²SCAN) used 3.0 vCPU-minutes.", "A calculation may also rest on runs that weren't added for it."]}}